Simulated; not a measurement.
{"formula": "HgZnF6", "space_group": "P-1", "property": "orbital make-up of the electronic states", "method": {"name": "r²SCAN, with Löwdin's projections of the states", "program": "our DFT code", "known_error": "In our tests on 61 crystals, our DFT code and VASP agreed within 0.05 eV on a centre and 1 point on a share nine times in ten, but another choice of orbitals often changes a share by 10 to 60% of itself, and typically moves a centre by 0.1 eV, or by 0.3 for an early metal's d and 0.7 for a metal's p."}, "notes": ["Our DFT code projects the states on free atoms' orbitals, made orthogonal by Löwdin's method, and our own script averages over energy, so counts and shares are approximate.", "A shell's centre is the mean energy of the middle 80% of its filled states, over all its element's atoms, and its marks are the means around their 10% and 90% points. Its count includes its share of the bonds, so a formally empty shell has one too.", "What a shell has below the lowest energy that is counted, as in the 2s bands of N, O and F, is left out, so its count can be short.", "In our tests against measurement (in arXiv:1505.05245 and arXiv:2007.11150), r²SCAN put the d states of Zn and Cd 1.6 to 3.2 eV too high.", "Energies are from the Fermi level, and states are counted down to −12 eV, or −17 for Hg 5d and Zn 3d. A shell may have gaps between its marks, so its centre is a mean and needn't be a level. Weight in a distant band can pull a mark far out, and the centre too.", "Densities of states are of both spins, and are converged to about 5%, except beside narrow peaks and in dips. Those at the Fermi level are averaged over about 0.1 eV, so beside a steep edge they take in its tail.", "The rest of the states lies in shells that aren't named, such as most elements' outer s, or in no orbital, as between the atoms. Most metals' empty p shells aren't projected on, so their neighbours' counts and shares take in part of that weight.", "These states are calculated without spin–orbit coupling, which would split Hg 5d."], "caution": "The crystal's structure or ground state is in some doubt; see the notes after the results.", "structure": {"cell": {"a": 5.125, "b": 5.195, "c": 5.52, "alpha": 66.36, "beta": 63.72, "gamma": 63.49}, "sites": [["Hg", "1a", 0, 0, 0], ["Zn", "1h", 0.5, 0.5, 0.5], ["F", "2i", 0.117, 0.77, 0.7324], ["F", "2i", 0.2809, 0.5799, 0.2778], ["F", "2i", 0.3619, 0.1403, 0.765]], "relaxed_in": "r²SCAN", "starting_structure": "a calculated one from the Alexandria database"}, "values": {"filled_shells": {"Hg 5d": {"electrons_per_atom": 9.3, "centre_eV": -6.02, "lower_mark_eV": -7.8, "upper_mark_eV": -2.3}, "Zn 3d": {"electrons_per_atom": 9.8, "centre_eV": -4.35, "lower_mark_eV": -5.6, "upper_mark_eV": -1.8}, "F 2p": {"electrons_per_atom": 5.6, "centre_eV": -2.75, "lower_mark_eV": -5.9, "upper_mark_eV": -1.0}}, "states_at_the_fermi_level_per_eV_per_atom": 0.17, "mean_states_per_eV_per_atom_in_ranges_from_the_fermi_level": {"−1.5 to 0 eV": 0.69, "−0.3 to 0 eV": 0.12, "0 to 0.3 eV": 0.49, "0 to 1.5 eV": 0.17}, "shares_at_the_fermi_level_percent": {"F 2p": 65, "Hg 5d": 24, "Zn 3d": 8, "the rest": 2}, "states_at_the_fermi_level_per_eV_per_atom_of_its_element": {"Hg 5d": 0.33, "Zn 3d": 0.11, "F 2p": 0.15}}, "ground_state": {"method": "r²SCAN", "program": "our DFT code", "energy_above_hull_meV_per_atom": 73, "magnetic_order": "none"}, "notes_on_the_results": {"notes": ["Within 1.5 eV of the Fermi level the density of states, per eV and atom and averaged over about 0.1 eV, is highest (1.29) at −0.90 eV. Within 1.5 eV of the Fermi level it is lowest (0.000) at the upper end of that range.", "The remaining notes are on the crystal's structure and ground state.", "The ground state's bands, in r²SCAN, touch or overlap only slightly, and that functional can close a real gap."]}, "run_times": {"this_property": ["Our DFT code, r²SCAN single point with density of states (8 atoms, 8×8×8 k-mesh, 3,150-point k-mesh for the density of states): 32 s on 16 vCPUs (Intel Xeon)."]}}